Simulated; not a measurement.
{"formula": "Ti2AuGa", "space_group": "Cmmm", "property": "relaxed structure and formation energy", "method": {"name": "r²SCAN", "program": "our DFT code", "known_error": "On alloys and other crystals with few anions or none in our tests, it missed measured formation enthalpies by 0.05 eV per atom and volumes by 1.5% on average. Its competing phases and elements may have used any of our builds. Put on one zero, their energies agreed within 0.13 meV per atom in nine of ten, but about one magnetic run in fifty ended in another state."}, "notes": ["A learned potential took the relaxation's first steps, and DFT finished it. No distortion of lower symmetry was looked for, except any that an order of spins or orbitals brings, so the crystal may be unstable against one.", "The values with spin–orbit coupling rest on a further run, with no atom moved and the spins started along c. All the others leave it out. In our tests on six compounds, our DFT code and VASP differed by 0.01 eV per atom on average in the coupling's effect on the formation energy.", "The hull is built from a list of measured and predicted phases of these elements, in the same method. Most of those were relaxed by a learned potential and then loosely by DFT, which in a few left the potential's cell as it was.", "In our tests the cohesive energies of 22 transition metals missed by 0.4 eV per atom on average, and a compound carries its elements' errors in proportion.", "The states at the Fermi level are averaged over about 0.1 eV.", "The formation energy is relative to ω-Ti (lower in r²SCAN than its usual form), fcc Au and α-Ga.", "Our list of phases has no other structure of this formula, so none was compared.", "r²SCAN can give a metal moments that are too large, or that the real one lacks, and can choose the wrong order."], "caution": "Some of these results are doubtful; see the notes after them.", "structure": {"cell": {"a": 5.677, "b": 7.894, "c": 2.911}, "sites": [["Ti", "4e", 0.25, 0.25, 0], ["Au", "2c", 0.5, 0, 0.5], ["Ga", "2d", 0, 0, 0.5]], "relaxed_in": "r²SCAN", "before_relaxation": {"source": "a calculated one from the Alexandria database", "space_group": "Cmmm", "cell": {"a": 5.621, "b": 7.996, "c": 2.927}, "sites": [["Ti", "4e", 0.25, 0.25, 0], ["Au", "2c", 0.5, 0, 0.5], ["Ga", "2d", 0, 0, 0.5]]}}, "values": {"formation_energy_eV_per_atom": -0.495, "energy_above_hull_meV_per_atom": 9, "cohesive_energy_eV_per_atom": 4.4, "band_gap_eV": 0.0, "states_at_fermi_level_per_eV_per_atom": 0.53, "unenhanced_sommerfeld_coefficient_mJ_per_K2_per_mol_of_atoms": 1.25, "density_g_per_cm3": 9.23, "volume_Å3_per_atom": 16.31, "magnetic_order": "antiferromagnetic", "kind_of_order_is_decided_in_this_method": false, "net_moment_μB_per_formula_unit": 0.0, "formation_energy_with_spin_orbit_eV_per_atom": -0.518, "band_gap_with_spin_orbit_eV": 0.0, "states_at_fermi_level_with_spin_orbit_per_eV_per_atom": 0.53, "dimensions_of_bonding": 3, "is_polar": false, "nearest_neighbours_Å": {"Ti–Au": 2.83, "Ti–Ga": 2.83}, "neighbours": {"Ti": "4 Au at 2.83 Å, 4 Ga at 2.83 Å and 4 Ti (2 at 2.84 and 2 at 2.91 Å) [cuboctahedron]", "Au": "8 Ti at 2.83 Å, 2 Ga at 2.84 Å and 2 Au at 2.91 Å [cuboctahedron]", "Ga": "8 Ti at 2.83 Å, 2 Au at 2.84 Å and 2 Ga at 2.91 Å [cuboctahedron]"}, "lowest_mixture_of_other_formulas": [{"formula": "Ti6AuGa5", "space_group": "Immm", "share_of_atoms": 0.6, "formation_energy_eV_per_atom": -0.521, "structure_is_from": "OQMD"}, {"formula": "TiAu", "space_group": "Pmma", "share_of_atoms": 0.4, "formation_energy_eV_per_atom": -0.478, "structure_is_from": "the Materials Project"}], "energy_above_that_mixture_meV_per_atom": 9}, "notes_on_the_results": {"notes": ["The magnetic order is undecided, since the lowest states are too close to rank with confidence.", "In its magnetic order, a distortion shifts atoms by up to 0.02 Å, which is averaged out in the structure that is given."]}, "run_times": {"relaxation_and_ground_state": ["The learned potential PET-MAD, first guess at the structure, which DFT may not use (4 atoms): 12 s on 4 vCPUs (AMD EPYC).", "Our DFT code, r²SCAN single point, 10 runs: from 8 s (4 atoms, 128 k-points, spin-polarised) to 56 s (16 atoms, 108 k-points, spin-polarised, light settings) on 4 vCPUs (Intel Xeon), summing to 3.6 min.", "Our DFT code, r²SCAN single point, 5 runs (spin-polarised): from 17 s (16 atoms, 144 k-points, light settings) to 48 s (8 atoms, 1,536 k-points) on 16 vCPUs, summing to 2.4 min.", "Our DFT code, r²SCAN relaxation, 6 runs (spin-polarised): from 11 s (8 atoms, 300 k-points, 6 steps) to 63 s (8 atoms, 1,536 k-points, 4 steps) on 16 vCPUs, summing to 2.2 min.", "Our DFT code, r²SCAN single point, 2 runs (8 atoms, spin-polarised, light settings): 57 s (216 k-points) and 77 s (6×6×6 k-mesh) on 4 vCPUs (Intel Xeon).", "Our DFT code, r²SCAN single point with band energies (16 atoms, 768 k-points, bands at 156 k-points, spin-polarised): 1.8 min on 16 vCPUs (Intel Xeon).", "Our DFT code, r²SCAN single point with density of states (16 atoms, 72 k-points, 576-point k-mesh for the density of states, spin-polarised): 31 s on 16 vCPUs (Intel Xeon).", "Our DFT code, r²SCAN+SOC single point with density of states (16 atoms, 72 k-points, 576-point k-mesh for the density of states): 51 s on 16 vCPUs (AMD EPYC).", "Together these used 2.5 vCPU-hours."]}}